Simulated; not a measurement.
{"formula": "TiRhPdIn", "space_group": "F-43m", "property": "orbital make-up of the electronic states", "method": {"name": "r²SCAN, with Löwdin's projections of the states", "program": "our DFT code", "known_error": "In our tests on 61 crystals, our DFT code and VASP agreed within 0.05 eV on a centre and 1 point on a share nine times in ten, but another choice of orbitals often changes a share by 10 to 60% of itself, and typically moves a centre by 0.1 eV, or by 0.3 for an early metal's d and 0.7 for a metal's p."}, "notes": ["Our DFT code projects the states on free atoms' orbitals, made orthogonal by Löwdin's method, and our own script averages over energy, so counts and shares are approximate.", "A shell's centre is the mean energy of the middle 80% of its filled states, over all its element's atoms, and its marks are the means around their 10% and 90% points. Its count includes its share of the bonds, so a formally empty shell has one too.", "Energies are from the Fermi level, and states are counted down to −12 eV, or −17 for Ti 3d, In 5s and In 5p. A shell may have gaps between its marks, so its centre is a mean and needn't be a level. Weight in a distant band can pull a mark far out, and the centre too.", "Densities of states are of both spins, and are converged to about 5%, except beside narrow peaks and in dips. Those at the Fermi level are averaged over about 0.1 eV, so beside a steep edge they take in its tail.", "The rest of the states lies in shells that aren't named, such as most elements' outer s, or in no orbital, as between the atoms. Most metals' empty p shells aren't projected on, so their neighbours' counts and shares take in part of that weight.", "These states are calculated without spin–orbit coupling, which would split In 5p."], "values": {"filled_shells": {"Ti 3d": {"electrons_per_atom": 2.7, "centre_eV": -2.41, "lower_mark_eV": -5.0, "upper_mark_eV": -0.3}, "Rh 4d": {"electrons_per_atom": 8.4, "centre_eV": -2.76, "lower_mark_eV": -4.5, "upper_mark_eV": -1.4}, "Pd 4d": {"electrons_per_atom": 9.3, "centre_eV": -3.79, "lower_mark_eV": -5.0, "upper_mark_eV": -2.0}, "In 5s": {"electrons_per_atom": 1.1, "centre_eV": -6.78, "lower_mark_eV": -8.3, "upper_mark_eV": -2.2}, "In 5p": {"electrons_per_atom": 2.4, "centre_eV": -3.51, "lower_mark_eV": -5.7, "upper_mark_eV": -0.6}}, "states_at_the_fermi_level_per_eV_per_atom": 0.82, "mean_states_per_eV_per_atom_in_ranges_from_the_fermi_level": {"−1.5 to 0 eV": 0.46, "−0.3 to 0 eV": 0.75, "0 to 0.3 eV": 0.86, "0 to 1.5 eV": 1.15}, "shares_at_the_fermi_level_percent": {"Ti 3d": 36, "Rh 4d": 26, "In 5p": 15, "Pd 4d": 14, "In 5s": 1, "the rest": 7}, "states_at_the_fermi_level_per_eV_per_atom_of_its_element": {"Ti 3d": 1.19, "Rh 4d": 0.86, "Pd 4d": 0.45, "In 5s": 0.039, "In 5p": 0.5}}, "structure": {"cell": {"a": 6.347}, "sites": [["Ti", "4a", 0, 0, 0], ["Rh", "4c", 0.25, 0.25, 0.25], ["Pd", "4d", 0.75, 0.75, 0.75], ["In", "4b", 0.5, 0.5, 0.5]], "relaxed_in": "r²SCAN", "starting_structure": "a calculated one from the Alexandria database"}, "ground_state": {"method": "r²SCAN", "program": "our DFT code", "energy_above_hull_meV_per_atom": 49, "magnetic_order": "none"}, "notes_on_the_results": {"notes": ["Within 1.5 eV of the Fermi level the density of states, per eV and atom and averaged over about 0.1 eV, is highest (2.36) at +1.20 eV. It stays above half of that from +0.98 to +1.48 eV. Within 1.5 eV of the Fermi level it is lowest (0.11) at −0.95 eV."]}, "run_times": {"this_property": ["Our DFT code, r²SCAN single point with density of states (4 atoms, 10×10×10 k-mesh, 18×18×18 k-mesh for the density of states): 22 s on 4 vCPUs (AMD EPYC)."]}}